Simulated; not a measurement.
{"series": "Core levels after adsorption of SiMe3Cl on metals with adsorbed O", "what_changes": "the metal, with its usual cover of O", "about": "These values are gathered from the members' own records, and the series may have further members that aren't given here. A pair of members is compared in the methods that have both. The methods disagree on it if two put it in opposite orders, each by more than any stated margin, and it's otherwise too close to tell if one is within that margin. Signs are counted likewise. A percentage is null where the mean size is within the margin. Agreement between methods doesn't show that they're right.", "quantities": [{"quantity": "Si 2p3/2 binding energy from the Fermi level, in eV", "methods_and_checks": ["Plane-wave PAW DFT in VASP 6.6.1, as the difference of total energies with and without a core hole, corrected on a surface for the hole's periodic images. Each functional takes the same structure, which r²SCAN+rVV10 in our DFT code relaxed, mostly from a learned potential's proposal. Each element's binding energies are tied to one measured line, so the functionals' agreement on their size shows little, and it's their changes between members that test them. The runs have a frozen core, and on our test molecules r²SCAN's 2p shifts of Al, Si, P and S were on average 6 to 7% larger than all-electron PySCF's, by up to 0.6 eV, and some metals' were off by as large a share or more. A small shift whose initial- and final-state parts nearly cancel can be off by a larger one. A member with unlike atoms of an element gives the sort that its note names. Unless the quantity names an element, that atom can be of another element from one member to the next, as the one that binds comes first. Outside metals each face has its own zero, its vacuum level, so a change of binding energy between faces includes that of their potentials, and spectra wouldn't show it as it stands. Members can differ in their site and coverage, and their own records have the known errors."], "members": [{"member": "Mo(110), with half a layer of O in threefold hollows (2×1)", "note": "2p3/2 of Si in SiMe3Cl, bonded to 3 C and Cl; its sort is unchecked against measurements", "r²SCAN": 101.42, "RPBE": 101.35, "PBEsol": 101.28}, {"member": "Ru(0001), with a quarter layer of O in hcp hollows (2×2)", "note": "2p3/2 of Si in SiMe3Cl, bonded to 3 C and Cl; its sort is unchecked against measurements", "r²SCAN": 101.22, "RPBE": 101.16, "PBEsol": 101.08}, {"member": "Ir(111), with a quarter layer of O in fcc hollows (2×2)", "note": "2p3/2 of Si in SiMe3Cl, bonded to 3 C and Cl; its sort is unchecked against measurements", "r²SCAN": 100.91, "RPBE": 100.9, "PBEsol": 100.83}], "agreement": {"margin": 0.1, "all methods": {"on_each_member's_sign": {"agree": 3, "disagree": 0}, "on_each_pair's_order": {"agree": 3, "disagree": 0}}, "RPBE against r²SCAN": {"on_each_member's_sign": {"agree": 3, "disagree": 0}, "on_each_pair's_order": {"agree": 3, "disagree": 0}, "mean_difference": -0.0467, "mean_absolute_difference_as_percent_of_the_mean_size": 0.0, "mean_absolute_difference_in_changes_between_members_as_percent_of_their_mean_size": 11.8}, "PBEsol against r²SCAN": {"on_each_member's_sign": {"agree": 3, "disagree": 0}, "on_each_pair's_order": {"agree": 3, "disagree": 0}, "mean_difference": -0.12, "mean_absolute_difference_as_percent_of_the_mean_size": 0.1, "mean_absolute_difference_in_changes_between_members_as_percent_of_their_mean_size": 11.8}}}, {"quantity": "shift from free SiMe3Cl's Si bonded to 3 C and Cl, in eV", "methods_and_checks": ["Plane-wave PAW DFT in VASP 6.6.1, as the difference of total energies with and without a core hole, corrected on a surface for the hole's periodic images. Each functional takes the same structure, which r²SCAN+rVV10 in our DFT code relaxed, mostly from a learned potential's proposal. Each element's binding energies are tied to one measured line, so the functionals' agreement on their size shows little, and it's their changes between members that test them. The runs have a frozen core, and on our test molecules r²SCAN's 2p shifts of Al, Si, P and S were on average 6 to 7% larger than all-electron PySCF's, by up to 0.6 eV, and some metals' were off by as large a share or more. A small shift whose initial- and final-state parts nearly cancel can be off by a larger one. A member with unlike atoms of an element gives the sort that its note names. Unless the quantity names an element, that atom can be of another element from one member to the next, as the one that binds comes first. Outside metals each face has its own zero, its vacuum level, so a change of binding energy between faces includes that of their potentials, and spectra wouldn't show it as it stands. Members can differ in their site and coverage, and their own records have the known errors."], "members": [{"member": "Mo(110), with half a layer of O in threefold hollows (2×1)", "note": "2p3/2 of Si in SiMe3Cl, bonded to 3 C and Cl; counted from free SiMe3Cl's Si bonded to 3 C and Cl; its sort is unchecked against measurements", "r²SCAN": -0.4, "RPBE": -0.56, "PBEsol": -0.46}, {"member": "Ru(0001), with a quarter layer of O in hcp hollows (2×2)", "note": "2p3/2 of Si in SiMe3Cl, bonded to 3 C and Cl; counted from free SiMe3Cl's Si bonded to 3 C and Cl; its sort is unchecked against measurements", "r²SCAN": -0.49, "RPBE": -0.62, "PBEsol": -0.51}, {"member": "Ir(111), with a quarter layer of O in fcc hollows (2×2)", "note": "2p3/2 of Si in SiMe3Cl, bonded to 3 C and Cl; counted from free SiMe3Cl's Si bonded to 3 C and Cl; its sort is unchecked against measurements", "r²SCAN": -0.29, "RPBE": -0.44, "PBEsol": -0.33}], "agreement": {"margin": 0.1, "all methods": {"on_each_member's_sign": {"agree": 3, "disagree": 0}, "on_each_pair's_order": {"agree": 2, "disagree": 0, "too_close_to_tell": 1}}, "RPBE against r²SCAN": {"on_each_member's_sign": {"agree": 3, "disagree": 0}, "on_each_pair's_order": {"agree": 2, "disagree": 0, "too_close_to_tell": 1}, "mean_difference": -0.147, "mean_absolute_difference_as_percent_of_the_mean_size": 37.3, "mean_absolute_difference_in_changes_between_members_as_percent_of_their_mean_size": 15.0}, "PBEsol against r²SCAN": {"on_each_member's_sign": {"agree": 3, "disagree": 0}, "on_each_pair's_order": {"agree": 2, "disagree": 0, "too_close_to_tell": 1}, "mean_difference": -0.04, "mean_absolute_difference_as_percent_of_the_mean_size": 10.2, "mean_absolute_difference_in_changes_between_members_as_percent_of_their_mean_size": 20.0}}}, {"quantity": "Cl 2p3/2 binding energy from the Fermi level, in eV", "methods_and_checks": ["Plane-wave PAW DFT in VASP 6.6.1, as the difference of total energies with and without a core hole, corrected on a surface for the hole's periodic images. Each functional takes the same structure, which r²SCAN+rVV10 in our DFT code relaxed, mostly from a learned potential's proposal. Each element's binding energies are tied to one measured line, so the functionals' agreement on their size shows little, and it's their changes between members that test them. The runs have a frozen core, and on our test molecules r²SCAN's 2p shifts of Al, Si, P and S were on average 6 to 7% larger than all-electron PySCF's, by up to 0.6 eV, and some metals' were off by as large a share or more. A small shift whose initial- and final-state parts nearly cancel can be off by a larger one. A member with unlike atoms of an element gives the sort that its note names. Unless the quantity names an element, that atom can be of another element from one member to the next, as the one that binds comes first. Outside metals each face has its own zero, its vacuum level, so a change of binding energy between faces includes that of their potentials, and spectra wouldn't show it as it stands. Members can differ in their site and coverage, and their own records have the known errors."], "members": [{"member": "Mo(110), with half a layer of O in threefold hollows (2×1)", "note": "2p3/2 of Cl in SiMe3Cl, bonded to Si, and to Mo of the surface; its sort is unchecked against measurements", "r²SCAN": 199.75, "RPBE": 199.73, "PBEsol": 199.67}, {"member": "Ru(0001), with a quarter layer of O in hcp hollows (2×2)", "note": "2p3/2 of Cl in SiMe3Cl, bonded to Si, and to Ru of the surface; its sort is unchecked against measurements", "r²SCAN": 199.59, "RPBE": 199.59, "PBEsol": 199.53}, {"member": "Ir(111), with a quarter layer of O in fcc hollows (2×2)", "note": "2p3/2 of Cl in SiMe3Cl, bonded to Si, and to Ir of the surface; its sort is unchecked against measurements", "r²SCAN": 199.2, "RPBE": 199.24, "PBEsol": 199.2}], "agreement": {"margin": 0.1, "all methods": {"on_each_member's_sign": {"agree": 3, "disagree": 0}, "on_each_pair's_order": {"agree": 3, "disagree": 0}}, "RPBE against r²SCAN": {"on_each_member's_sign": {"agree": 3, "disagree": 0}, "on_each_pair's_order": {"agree": 3, "disagree": 0}, "mean_difference": 0.00667, "mean_absolute_difference_as_percent_of_the_mean_size": 0.0, "mean_absolute_difference_in_changes_between_members_as_percent_of_their_mean_size": 10.9}, "PBEsol against r²SCAN": {"on_each_member's_sign": {"agree": 3, "disagree": 0}, "on_each_pair's_order": {"agree": 3, "disagree": 0}, "mean_difference": -0.0467, "mean_absolute_difference_as_percent_of_the_mean_size": 0.0, "mean_absolute_difference_in_changes_between_members_as_percent_of_their_mean_size": 14.5}}}, {"quantity": "shift from free SiMe3Cl's Cl bonded to Si, in eV", "methods_and_checks": ["Plane-wave PAW DFT in VASP 6.6.1, as the difference of total energies with and without a core hole, corrected on a surface for the hole's periodic images. Each functional takes the same structure, which r²SCAN+rVV10 in our DFT code relaxed, mostly from a learned potential's proposal. Each element's binding energies are tied to one measured line, so the functionals' agreement on their size shows little, and it's their changes between members that test them. The runs have a frozen core, and on our test molecules r²SCAN's 2p shifts of Al, Si, P and S were on average 6 to 7% larger than all-electron PySCF's, by up to 0.6 eV, and some metals' were off by as large a share or more. A small shift whose initial- and final-state parts nearly cancel can be off by a larger one. A member with unlike atoms of an element gives the sort that its note names. Unless the quantity names an element, that atom can be of another element from one member to the next, as the one that binds comes first. Outside metals each face has its own zero, its vacuum level, so a change of binding energy between faces includes that of their potentials, and spectra wouldn't show it as it stands. Members can differ in their site and coverage, and their own records have the known errors."], "members": [{"member": "Mo(110), with half a layer of O in threefold hollows (2×1)", "note": "2p3/2 of Cl in SiMe3Cl, bonded to Si, and to Mo of the surface; counted from free SiMe3Cl's Cl bonded to Si; its sort is unchecked against measurements", "r²SCAN": -0.48, "RPBE": -0.63, "PBEsol": -0.5}, {"member": "Ru(0001), with a quarter layer of O in hcp hollows (2×2)", "note": "2p3/2 of Cl in SiMe3Cl, bonded to Si, and to Ru of the surface; counted from free SiMe3Cl's Cl bonded to Si; its sort is unchecked against measurements", "r²SCAN": -0.52, "RPBE": -0.65, "PBEsol": -0.49}, {"member": "Ir(111), with a quarter layer of O in fcc hollows (2×2)", "note": "2p3/2 of Cl in SiMe3Cl, bonded to Si, and to Ir of the surface; counted from free SiMe3Cl's Cl bonded to Si; its sort is unchecked against measurements", "r²SCAN": -0.41, "RPBE": -0.55, "PBEsol": -0.39}], "agreement": {"margin": 0.1, "all methods": {"on_each_member's_sign": {"agree": 3, "disagree": 0}, "on_each_pair's_order": {"agree": 0, "disagree": 0, "too_close_to_tell": 3}}, "RPBE against r²SCAN": {"on_each_member's_sign": {"agree": 3, "disagree": 0}, "on_each_pair's_order": {"agree": 0, "disagree": 0, "too_close_to_tell": 3}, "mean_difference": -0.14, "mean_absolute_difference_as_percent_of_the_mean_size": 29.8, "mean_absolute_difference_in_changes_between_members_as_percent_of_their_mean_size": null}, "PBEsol against r²SCAN": {"on_each_member's_sign": {"agree": 3, "disagree": 0}, "on_each_pair's_order": {"agree": 0, "disagree": 0, "too_close_to_tell": 3}, "mean_difference": 0.01, "mean_absolute_difference_as_percent_of_the_mean_size": 5.0, "mean_absolute_difference_in_changes_between_members_as_percent_of_their_mean_size": null}}}, {"quantity": "C 1s binding energy from the Fermi level, in eV", "methods_and_checks": ["Plane-wave PAW DFT in VASP 6.6.1, as the difference of total energies with and without a core hole, corrected on a surface for the hole's periodic images. Each functional takes the same structure, which r²SCAN+rVV10 in our DFT code relaxed, mostly from a learned potential's proposal. Each element's binding energies are tied to one measured line, so the functionals' agreement on their size shows little, and it's their changes between members that test them. The runs have a frozen core, and on our test molecules r²SCAN's 2p shifts of Al, Si, P and S were on average 6 to 7% larger than all-electron PySCF's, by up to 0.6 eV, and some metals' were off by as large a share or more. A small shift whose initial- and final-state parts nearly cancel can be off by a larger one. A member with unlike atoms of an element gives the sort that its note names. Unless the quantity names an element, that atom can be of another element from one member to the next, as the one that binds comes first. Outside metals each face has its own zero, its vacuum level, so a change of binding energy between faces includes that of their potentials, and spectra wouldn't show it as it stands. Members can differ in their site and coverage, and their own records have the known errors."], "members": [{"member": "Mo(110), with half a layer of O in threefold hollows (2×1)", "note": "1s of C in SiMe3Cl, bonded to 3 H and Si; its own record has a doubt; its sort is unchecked against measurements. With a hole in every cell the work function is under 2 eV, so the species probably draws too many electrons.", "r²SCAN": 284.4, "RPBE": 284.48, "PBEsol": 284.37}, {"member": "Ru(0001), with a quarter layer of O in hcp hollows (2×2)", "note": "1s of C in SiMe3Cl, bonded to 3 H and Si; its own record has a doubt; its sort is unchecked against measurements. With a hole in every cell the work function is under 2 eV, so the species probably draws too many electrons.", "r²SCAN": 284.39, "RPBE": 284.49, "PBEsol": 284.34}, {"member": "Ir(111), with a quarter layer of O in fcc hollows (2×2)", "note": "1s of C in SiMe3Cl, bonded to 3 H and Si; its own record has a doubt; its sort is unchecked against measurements. With a hole in every cell the work function is under 2 eV, so the species probably draws too many electrons.", "r²SCAN": 284.07, "RPBE": 284.21, "PBEsol": 284.09}], "agreement": {"margin": 0.1, "all methods": {"on_each_member's_sign": {"agree": 3, "disagree": 0}, "on_each_pair's_order": {"agree": 2, "disagree": 0, "too_close_to_tell": 1}}, "RPBE against r²SCAN": {"on_each_member's_sign": {"agree": 3, "disagree": 0}, "on_each_pair's_order": {"agree": 2, "disagree": 0, "too_close_to_tell": 1}, "mean_difference": 0.107, "mean_absolute_difference_as_percent_of_the_mean_size": 0.0, "mean_absolute_difference_in_changes_between_members_as_percent_of_their_mean_size": 18.2}, "PBEsol against r²SCAN": {"on_each_member's_sign": {"agree": 3, "disagree": 0}, "on_each_pair's_order": {"agree": 2, "disagree": 0, "too_close_to_tell": 1}, "mean_difference": -0.02, "mean_absolute_difference_as_percent_of_the_mean_size": 0.0, "mean_absolute_difference_in_changes_between_members_as_percent_of_their_mean_size": 21.2}}}, {"quantity": "shift from free SiMe3Cl's C bonded to 3 H and Si, in eV", "methods_and_checks": ["Plane-wave PAW DFT in VASP 6.6.1, as the difference of total energies with and without a core hole, corrected on a surface for the hole's periodic images. Each functional takes the same structure, which r²SCAN+rVV10 in our DFT code relaxed, mostly from a learned potential's proposal. Each element's binding energies are tied to one measured line, so the functionals' agreement on their size shows little, and it's their changes between members that test them. The runs have a frozen core, and on our test molecules r²SCAN's 2p shifts of Al, Si, P and S were on average 6 to 7% larger than all-electron PySCF's, by up to 0.6 eV, and some metals' were off by as large a share or more. A small shift whose initial- and final-state parts nearly cancel can be off by a larger one. A member with unlike atoms of an element gives the sort that its note names. Unless the quantity names an element, that atom can be of another element from one member to the next, as the one that binds comes first. Outside metals each face has its own zero, its vacuum level, so a change of binding energy between faces includes that of their potentials, and spectra wouldn't show it as it stands. Members can differ in their site and coverage, and their own records have the known errors."], "members": [{"member": "Mo(110), with half a layer of O in threefold hollows (2×1)", "note": "1s of C in SiMe3Cl, bonded to 3 H and Si; counted from free SiMe3Cl's C bonded to 3 H and Si; its own record has a doubt; its sort is unchecked against measurements. With a hole in every cell the work function is under 2 eV, so the species probably draws too many electrons.", "r²SCAN": -0.65, "RPBE": -0.73, "PBEsol": -0.68}, {"member": "Ru(0001), with a quarter layer of O in hcp hollows (2×2)", "note": "1s of C in SiMe3Cl, bonded to 3 H and Si; counted from free SiMe3Cl's C bonded to 3 H and Si; its own record has a doubt; its sort is unchecked against measurements. With a hole in every cell the work function is under 2 eV, so the species probably draws too many electrons.", "r²SCAN": -0.54, "RPBE": -0.6, "PBEsol": -0.55}, {"member": "Ir(111), with a quarter layer of O in fcc hollows (2×2)", "note": "1s of C in SiMe3Cl, bonded to 3 H and Si; counted from free SiMe3Cl's C bonded to 3 H and Si; its own record has a doubt; its sort is unchecked against measurements. With a hole in every cell the work function is under 2 eV, so the species probably draws too many electrons.", "r²SCAN": -0.36, "RPBE": -0.44, "PBEsol": -0.38}], "agreement": {"margin": 0.1, "all methods": {"on_each_member's_sign": {"agree": 3, "disagree": 0}, "on_each_pair's_order": {"agree": 3, "disagree": 0}}, "RPBE against r²SCAN": {"on_each_member's_sign": {"agree": 3, "disagree": 0}, "on_each_pair's_order": {"agree": 3, "disagree": 0}, "mean_difference": -0.0733, "mean_absolute_difference_as_percent_of_the_mean_size": 14.2, "mean_absolute_difference_in_changes_between_members_as_percent_of_their_mean_size": 6.9}, "PBEsol against r²SCAN": {"on_each_member's_sign": {"agree": 3, "disagree": 0}, "on_each_pair's_order": {"agree": 3, "disagree": 0}, "mean_difference": -0.02, "mean_absolute_difference_as_percent_of_the_mean_size": 3.9, "mean_absolute_difference_in_changes_between_members_as_percent_of_their_mean_size": 6.9}}}, {"quantity": "shift from the substrate's own line, of a surface atom that the species has changed, in eV", "methods_and_checks": ["Plane-wave PAW DFT in VASP 6.6.1, as the difference of total energies with and without a core hole, corrected on a surface for the hole's periodic images. Each functional takes the same structure, which r²SCAN+rVV10 in our DFT code relaxed, mostly from a learned potential's proposal. Each element's binding energies are tied to one measured line, so the functionals' agreement on their size shows little, and it's their changes between members that test them. The runs have a frozen core, and on our test molecules r²SCAN's 2p shifts of Al, Si, P and S were on average 6 to 7% larger than all-electron PySCF's, by up to 0.6 eV, and some metals' were off by as large a share or more. A small shift whose initial- and final-state parts nearly cancel can be off by a larger one. A member with unlike atoms of an element gives the sort that its note names. Unless the quantity names an element, that atom can be of another element from one member to the next, as the one that binds comes first. Outside metals each face has its own zero, its vacuum level, so a change of binding energy between faces includes that of their potentials, and spectra wouldn't show it as it stands. Members can differ in their site and coverage, and their own records have the known errors."], "members": [{"member": "Mo(110), with half a layer of O in threefold hollows (2×1)", "note": "3d5/2 of surface Mo bonded to O and 10 Mo, and to Cl of the species; its sort is unchecked against measurements", "r²SCAN": 0.22, "RPBE": 0.17, "PBEsol": 0.18}, {"member": "Ru(0001), with a quarter layer of O in hcp hollows (2×2)", "note": "3d5/2 of surface Ru bonded to 9 Ru, and to Cl of the species; its sort is unchecked against measurements", "r²SCAN": -0.39, "RPBE": -0.37, "PBEsol": -0.33}, {"member": "Ir(111), with a quarter layer of O in fcc hollows (2×2)", "note": "4f7/2 of surface Ir bonded to 9 Ir, and to Cl of the species; its sort is unchecked against measurements", "r²SCAN": -0.48, "RPBE": -0.47, "PBEsol": -0.44}], "agreement": {"margin": 0.1, "all methods": {"on_each_member's_sign": {"agree": 3, "disagree": 0}, "on_each_pair's_order": {"agree": 2, "disagree": 0, "too_close_to_tell": 1}}, "RPBE against r²SCAN": {"on_each_member's_sign": {"agree": 3, "disagree": 0}, "on_each_pair's_order": {"agree": 2, "disagree": 0, "too_close_to_tell": 1}, "mean_difference": -0.00667, "mean_absolute_difference_as_percent_of_the_mean_size": 7.3, "mean_absolute_difference_in_changes_between_members_as_percent_of_their_mean_size": 10.0}, "PBEsol against r²SCAN": {"on_each_member's_sign": {"agree": 3, "disagree": 0}, "on_each_pair's_order": {"agree": 2, "disagree": 0, "too_close_to_tell": 1}, "mean_difference": 0.02, "mean_absolute_difference_as_percent_of_the_mean_size": 12.8, "mean_absolute_difference_in_changes_between_members_as_percent_of_their_mean_size": 14.3}}}]}